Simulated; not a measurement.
{"formula": "C16H12O2S2", "space_group": "P2_1/c", "property": "relaxed structure and formation energy", "method": {"name": "r²SCAN+rVV10", "program": "dft", "known_error": "On molecular and organic crystals with hydrogen in our tests, none with a Hubbard U, it put 14 formation energies 0.1 eV per atom below their measured enthalpies, and made volumes 5% too small, on average. Its competing phases and elements may have used any of our builds. Put on one zero, their energies agreed within 0.13 meV per atom in nine of ten, but about one magnetic run in fifty ended in another state."}, "notes": ["The hull is built from a list of measured and predicted phases of these elements, in the same method. Most of those were relaxed by a learned potential and then loosely by DFT, which in a few left the potential's cell as it was.", "The formation energy leaves out zero-point energy, which matters with so much hydrogen.", "The cohesive energy is relative to free atoms, and not to free molecules.", "An organic compound can lie far above the hull and still keep, since its bonds change only over high barriers.", "The groups are judged by their atoms' distances, and leave out bonds to metals.", "A label such as C1 counts that element's sites, in the structure's order.", "The formation energy is relative to graphite, H₂ molecules, O₂ molecules and orthorhombic S₈.", "Our list of phases has no other structure of this formula, so none was compared.", "In a crystal of molecules, the gap in r²SCAN+rVV10 was typically 35 to 45% narrower than by G₀W₀ in our tests."], "values": {"formation_energy_eV_per_atom": -0.081, "energy_above_hull_meV_per_atom": 199, "cohesive_energy_eV_per_atom": 5.18, "band_gap_eV": 2.76, "gap_is_direct": true, "least_direct_gap_eV": 2.76, "density_g_per_cm3": 1.55, "volume_Å3_per_atom": 10.07, "magnetic_order": "none", "covalent_groups_of_non_metals_per_formula_unit": {"C16H12O2S2": 1}, "dimensions_of_bonding": 0, "is_polar": false, "nearest_neighbours_Å": {"C–H": 1.08, "C–O": 1.36, "C–C": 1.38, "C–S": 1.73}, "neighbours": {"C1 and C5": "2 C at 1.38 to 1.42 Å (114 to 121° apart) and 1 S at 1.73 to 1.75 Å", "C2": "3 C (1 at 1.40, 1 at 1.41 and 1 at 1.42 Å)", "C3, C7 and C8": "1 H at 1.08 Å and 2 C at 1.38 to 1.41 Å (C–C–C 118 to 121°)", "C4": "3 H at 1.09 Å and 1 O at 1.42 Å", "C6": "1 O at 1.36 Å and 2 C at 1.39 and 1.41 Å", "H1, H2, H3, H4, H5 and H6": "1 C at 1.08 to 1.09 Å", "O": "2 C at 1.36 and 1.42 Å (118° apart)", "S": "2 C at 1.73 and 1.75 Å (91° apart)"}, "lowest_mixture_of_other_formulas": [{"formula": "C", "share_of_atoms": 0.438}, {"formula": "CH4", "space_group": "I-43m", "share_of_atoms": 0.312, "formation_energy_eV_per_atom": -0.258, "structure_is_from": "the Materials Project"}, {"formula": "H2O", "space_group": "R-3", "share_of_atoms": 0.188, "formation_energy_eV_per_atom": -1.067, "structure_is_from": "the Materials Project"}, {"formula": "S", "share_of_atoms": 0.062}], "energy_above_that_mixture_meV_per_atom": 199}, "measured": ["Measured at 298 K: a = 8.286 Å, b = 10.555 Å, c = 7.814 Å and β = 95.42° (Journal of Materials Chemistry C, 2016; COD 7234866). The relaxed volume is 5.3% smaller. In the measured cell, the relaxed fractional coordinates put every atom but H within 0.07 Å of its measured place, and every H within 0.25 Å. A measured place of H is often rough, above all where it was found with X-rays, which hardly see H and put it too near the atom that it is bonded to.", "Measured: volume 10.63 Å³/atom (298 K, diffraction)."], "structure": {"cell": {"a": 8.141, "b": 10.482, "c": 7.612, "beta": 97.16}, "sites": [["C", "4e", 0.0086, 0.0655, 0.4962], ["C", "4e", 0.1264, 0.6355, 0.9497], ["C", "4e", 0.1507, 0.7323, 0.4392], ["C", "4e", 0.224, 0.0286, 0.9217], ["C", "4e", 0.2485, 0.5504, 0.9027], ["C", "4e", 0.2961, 0.6885, 0.3829], ["C", "4e", 0.3937, 0.5956, 0.8454], ["C", "4e", 0.4163, 0.7258, 0.8362], ["H", "4e", 0.0576, 0.6675, 0.4766], ["H", "4e", 0.1044, 0.0238, 0.8384], ["H", "4e", 0.2065, 0.0156, 0.0607], ["H", "4e", 0.2813, 0.1208, 0.9046], ["H", "4e", 0.4867, 0.5307, 0.8074], ["H", "4e", 0.4723, 0.2353, 0.2078], ["O", "4e", 0.3357, 0.5636, 0.3686], ["S", "4e", 0.194, 0.1097, 0.4251]], "relaxed_in": "r²SCAN+rVV10", "before_relaxation": {"source": "a measured one from the Crystallography Open Database", "space_group": "P2_1/c", "cell": {"a": 8.286, "b": 10.555, "c": 7.814, "beta": 95.42}, "sites": [["C", "4e", 0.0078, 0.0647, 0.4959], ["C", "4e", 0.1274, 0.6336, 0.9493], ["C", "4e", 0.1531, 0.7352, 0.4394], ["C", "4e", 0.2292, 0.0248, 0.918], ["C", "4e", 0.2458, 0.5485, 0.9019], ["C", "4e", 0.2968, 0.693, 0.383], ["C", "4e", 0.3901, 0.5928, 0.8443], ["C", "4e", 0.4139, 0.7212, 0.8357], ["H", "4e", 0.074, 0.6726, 0.476], ["H", "4e", 0.125, 0.022, 0.85], ["H", "4e", 0.209, 0.0178, 0.038], ["H", "4e", 0.28, 0.098, 0.901], ["H", "4e", 0.467, 0.5326, 0.813], ["H", "4e", 0.486, 0.2458, 0.206], ["O", "4e", 0.3382, 0.5687, 0.368], ["S", "4e", 0.19, 0.1104, 0.423]]}}, "notes_on_the_results": {"notes": ["DFT reaches this structure both by itself and after a learned potential has taken the relaxation's first steps. No distortion of lower symmetry was looked for, except any that an order of spins or orbitals brings, so the crystal may be unstable against one.", "Its volume ends 5% smaller than in the measured structure from which it began. The calculation leaves out thermal and zero-point expansion.", "The strongest bonds, judged by their lengths, form separate C₁₆H₁₂O₂S₂ groups, and the shortest contact between those is H–O at 2.31 Å. Between atoms other than H it is C–O at 3.34 Å.", "No moments survive from a start with parallel spins.", "The band gap is direct, at Γ."]}, "run_times": {"relaxation_and_ground_state": ["The learned potential PET-MAD, first guess at the structure, which DFT may not use (64 atoms): 22 s on 4 vCPUs (Intel Xeon).", "r²SCAN+rVV10 single point, 2 runs (64 atoms, 16 k-points, spin-polarised): 14 to 29 s each on 16 vCPUs.", "r²SCAN+rVV10 relaxation, 5 runs (64 atoms): from 9 s (16 k-points, 2 steps) to 33 s (16 k-points, 14 steps) on 16 vCPUs (AMD EPYC), summing to 95 s.", "r²SCAN+rVV10 single point with band energies, 2 runs (64 atoms, 16 k-points): 10 s (bands at 11 k-points) and 24 s (bands at 68 k-points) on 16 vCPUs (AMD EPYC).", "Together these used 47 vCPU-minutes."]}}